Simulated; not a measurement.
{"formula": "Ag6RhBr12", "space_group": "R-3", "property": "relaxed structure and formation energy", "method": {"name": "r²SCAN+rVV10", "program": "dft"}, "notes": ["The hull is built from a list of measured and predicted phases of these elements, in the same method. Most of those were relaxed by a learned potential and then loosely by DFT, which in a few left the potential's cell as it was.", "In our tests the cohesive energies of 22 transition metals missed by 0.4 eV per atom on average, and a compound carries its elements' errors in proportion.", "The states at the Fermi level are averaged over about 0.1 eV.", "A label such as Br1 counts that element's sites, in the structure's order.", "The formation energy is relative to fcc Ag, fcc Rh and solid Br₂.", "Our list of phases has no other structure of this formula, so none was compared."], "caution": "Some of these results are doubtful; see the notes after them.", "structure": {"cell": {"a": 11.65, "c": 12.681}, "sites": [["Ag", "18f", 0.0328, 0.2676, 0.6526], ["Rh", "3a", 0, 0, 0], ["Br", "18f", 0.0156, 0.1966, 0.3803], ["Br", "18f", 0.0224, 0.1834, 0.8866]], "relaxed_in": "r²SCAN+rVV10", "before_relaxation": {"source": "a calculated one from the Alexandria database", "space_group": "R-3", "cell": {"a": 11.354, "c": 16.082}, "sites": [["Ag", "18f", 0.0412, 0.2687, 0.6627], ["Rh", "3a", 0, 0, 0], ["Br", "18f", 0.0252, 0.2023, 0.3876], ["Br", "18f", 0.0733, 0.2047, 0.9098]]}}, "values": {"formation_energy_eV_per_atom": -0.379, "energy_above_hull_meV_per_atom": 32, "cohesive_energy_eV_per_atom": 2.62, "band_gap_eV": 0.0, "states_at_fermi_level_per_eV_per_atom": 0.44, "unenhanced_sommerfeld_coefficient_mJ_per_K2_per_mol_of_atoms": 1.05, "density_g_per_cm3": 5.71, "volume_Å3_per_atom": 26.15, "magnetic_order": "none", "dimensions_of_bonding": 3, "is_polar": false, "nearest_neighbours_Å": {"Rh–Br": 2.48, "Ag–Br": 2.6}, "neighbours": {"Ag": "7 Br (4 at 2.60 to 2.77 and 3 at 3.11 to 3.53 Å)", "Rh": "6 Br at 2.48 Å [RhBr₆ octahedron]", "Br1": "4 Ag (3 at 2.60 to 2.77 and 1 at 3.53 Å)", "Br2": "1 Rh at 2.48 Å and 3 Ag (1 at 2.71, 1 at 3.11 and 1 at 3.36 Å)"}, "lowest_mixture_of_other_formulas": [{"formula": "Ag3Br4", "space_group": "C2/m", "share_of_atoms": 0.737, "formation_energy_eV_per_atom": -0.397, "structure_is_by_analogy": true}, {"formula": "RhBr3", "space_group": "C2/m", "share_of_atoms": 0.21, "formation_energy_eV_per_atom": -0.563, "structure_is_from": "the Materials Project"}, {"formula": "Br2", "share_of_atoms": 0.053}], "energy_above_that_mixture_meV_per_atom": 32}, "notes_on_the_results": {"notes": ["DFT reaches this structure both by itself and after a learned potential has taken the relaxation's first steps. No distortion of lower symmetry was looked for, except any that an order of spins or orbitals brings, so the crystal may be unstable against one.", "The crystal's relaxation moved far from the starting structure.", "Through its 7 Br, Ag shares edges with 8 Ag and 1 Rh, and corners with 2 Ag and 1 Rh. Through its 6 Br, Rh shares edges with 6 Ag, and corners with 6 Ag.", "The crystal's strongest bonds, judged by their lengths, formed layers before its relaxation, and now form a three-dimensional network. A bond that joins them, Ag–Br, has shortened from 4.09 to 3.11 Å.", "No lower state came from starting with parallel or opposed spins.", "By the formula's charges, there are holes on its Ag or its anions, which r²SCAN+rVV10 may spread too far. So the real crystal may have moments or a gap, as most other salts with such holes do in our calculations."], "on_the_method": {"known_error": "On compounds with a large volume per atom in our tests, it missed measured formation enthalpies by 0.06 eV per atom and volumes by 1.7% on average. Its competing phases and elements may have used any of our builds. Put on one zero, their energies agreed within 0.13 meV per atom in nine of ten, but about one magnetic run in fifty ended in another state."}}, "run_times": {"relaxation_and_ground_state": ["The learned potential PET-MAD, first guess at the structure, which DFT may not use (19 atoms): 25 s on 4 vCPUs (Intel Xeon).", "r²SCAN+rVV10 single point, 11 runs: from 5 s (19 atoms, 54 k-points, light settings) to 32 s (19 atoms, 54 k-points, spin-polarised, light settings) on 16 vCPUs, summing to 2.8 min.", "r²SCAN+rVV10 relaxation, 5 runs (19 atoms): from 9 s (32 k-points, 9 steps) to 38 s (81 k-points, 9 steps) on 16 vCPUs, summing to 96 s.", "r²SCAN+rVV10 single point with band energies (19 atoms, 108 k-points, bands at 78 k-points): 52 s on 16 vCPUs (Intel Xeon).", "Together these used 86 vCPU-minutes."]}}